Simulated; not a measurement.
{"formula": "Ca2AgWO6", "space_group": "P2_1/c", "property": "electric field gradients and quadrupole couplings", "method": {"name": "r²SCAN", "program": "dft", "known_error": "In our tests on 74 crystals, none a known magnet or with a U, 83 quadrupole couplings lay typically 10% from the measured ones, but small ones can be far off, and in four salts with nearly degenerate d orbitals Fe's Mössbauer splittings were mostly 1.6 to 3 times too large."}, "notes": ["The gradients are for atoms at rest. Vzz is the tensor's principal value of largest size. A coupling is the size of eQVzz/h, for the isotope's tabulated quadrupole moment Q (Stone, IAEA, INDC(NDS)-0833, 2021). A site's number counts its element's sites in the structure's order.", "Spin–orbit coupling is left out, which can move the gradients at and beside W. In our tests it moved some heavy elements' by next to nothing, and Bi's in Bi₂Se₃ by over half.", "We haven't compared a gradient at W with measurement, so the known error doesn't cover it.", "The gradients are those of the magnetic state, whose order, uneven filling of the orbitals or slight distortion can give a site a gradient or an asymmetry that the structure's symmetry forbids. Where it makes a site's atoms differ, the largest is given. An NQR line leaves out the hyperfine field of that order, which would split it.", "The remaining notes are on the crystal's structure and ground state.", "r²SCAN can choose the wrong magnetic order, or give one to a crystal that really has none."], "caution": "Some of these results are doubtful; see the notes after them.", "values": {"sites": {"Ag": {"Vzz_1e21_V_per_m2": 11.6, "asymmetry": 0.18}, "Ca": {"Vzz_1e21_V_per_m2": -2.96, "asymmetry": 0.44, "isotope": "43Ca", "quadrupole_coupling_size_MHz": 2.92, "highest_NQR_line_MHz": 0.613}, "W": {"Vzz_1e21_V_per_m2": 17.1, "asymmetry": 0.37}, "O1": {"Vzz_1e21_V_per_m2": 3.11, "asymmetry": 0.94, "Vzz_axis": "at 29° to its shortest bond (to W)", "isotope": "17O", "quadrupole_coupling_size_MHz": 1.92, "highest_NQR_line_MHz": 0.513}, "O2": {"Vzz_1e21_V_per_m2": 2.47, "asymmetry": 0.52, "Vzz_axis": "at 41° to its shortest bond (to W)", "isotope": "17O", "quadrupole_coupling_size_MHz": 1.53, "highest_NQR_line_MHz": 0.437}, "O3": {"Vzz_1e21_V_per_m2": 7.59, "asymmetry": 0.2, "Vzz_axis": "towards a neighbouring Ag", "isotope": "17O", "quadrupole_coupling_size_MHz": 4.7, "highest_NQR_line_MHz": 1.4}}}, "structure": {"cell": {"a": 5.573, "b": 5.919, "c": 9.352, "beta": 125.61}, "sites": [["Ag", "2a", 0, 0, 0], ["Ca", "4e", 0.2324, 0.0663, 0.7465], ["W", "2d", 0.5, 0, 0.5], ["O", "4e", 0.1633, 0.1629, 0.4503], ["O", "4e", 0.2802, 0.7258, 0.4327], ["O", "4e", 0.3761, 0.0532, 0.2604]], "relaxed_in": "r²SCAN", "starting_structure": "a calculated one from the Materials Project"}, "ground_state": {"method": "r²SCAN", "program": "dft", "energy_above_hull_meV_per_atom": 77, "magnetic_order": "antiferromagnetic"}, "notes_on_the_results": {"notes": ["By Löwdin's projections, O1's p orbital along the axis of Vzz holds 1.62 electrons, and the two across it 1.68 each on average; O2's p orbital along the axis of Vzz holds 1.63 electrons, and the two across it 1.67 each on average; O3's p orbital along the axis of Vzz holds 1.55 electrons, and the two across it 1.72 each on average. These counts move charge from anions to cations, so they compare only between sites with like neighbours, and to about 0.03 electron. In our tests an imbalance of under 0.2 electron followed the gradient poorly.", "Where the asymmetry is near 1, Vzz's sign and axis say little.", "The remaining notes are on the crystal's structure and ground state.", "Learned potentials relaxed some other structures of this formula and put them higher, and DFT didn't calculate them, so one may still be lower.", "Without a U, the gap in r²SCAN of a compound with moments on an open d shell can be several times too narrow."]}, "run_times": {"this_property": ["r²SCAN single point with electric field gradients (40 atoms, 200 k-points, spin-polarised): 2.4 min on 16 vCPUs (AMD EPYC).", "r²SCAN single point (40 atoms, 200 k-points, spin-polarised): 2.6 min on 16 vCPUs (AMD EPYC).", "Together these used 80 vCPU-minutes."]}}